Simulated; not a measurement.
{"formula": "Cu3NbS4", "space_group": "P-43m", "property": "an insulator's quasiparticle gap, as photoemission measures it", "method": {"name": "G₀W₀, starting from the crystal as relaxed in r²SCAN", "program": "dft", "settings": {"start": "PBE"}, "as_run": ["G₀W₀ from PBE, by the DFT code, on the structure that r²SCAN relaxed in the DFT code, with the screening's full dependence on frequency and without spin–orbit coupling or phonons."], "by_quantity": ["band gap, least direct gap: G₀W₀ from PBE"], "in_general": "One step of many-body perturbation theory corrects a starting functional's band edges for screened exchange and correlation. Excitons, phonons and spin–orbit coupling, which usually lower absorption edges, are left out. Started from r²SCAN it averaged 0.1 eV above 24 simple solids' measured gaps, and started from HSE06 0.3, scattering by 0.2. Those tests extrapolated the basis, where this calculation takes the DFT code's correction for it, and their errors needn't hold where compact d or f levels form a band edge. The DFT code calculates the quasiparticle levels. Our own scripts extrapolate them in k-points, apply the DFT code's correction for the incomplete basis, interpolate the corrections onto the crystal's denser bands, and for heavy atoms may estimate spin–orbit coupling from its effect in r²SCAN.", "caveats": ["One step of GW depends on its start. From PBE it usually leaves gaps too narrow, most with shallow filled d levels, or where it more than doubles PBE's gap."]}, "notes": ["G₀W₀ from PBE, by the DFT code, on the structure that r²SCAN relaxed in the DFT code, with the screening's full dependence on frequency and without spin–orbit coupling or phonons."], "caution": "Some of these results are doubtful; see the notes after them.", "structure": {"cell": {"a": 5.485}, "sites": [["Cu", "3c", 0, 0.5, 0.5], ["Nb", "1b", 0.5, 0.5, 0.5], ["S", "4e", 0.2568, 0.2568, 0.2568]], "relaxed_in": "r²SCAN", "starting_structure": "a measured one from the Crystallography Open Database"}, "values": {"band_gap_by_G₀W₀_from_PBE_in_eV": 2.8, "least_direct_gap_by_G₀W₀_from_PBE_in_eV": 3.23, "excess_of_the_least_direct_gap_over_the_band_gap_by_G₀W₀_from_PBE_in_eV": 0.43}, "notes_on_the_results": {"notes": ["Band gap by G₀W₀: 2.80 eV, indirect, from R to X. The least direct gap is 3.23 eV, at X.", "In PBE, G₀W₀'s two edge states lie 1.67 eV apart. With bare exact exchange in place of PBE's exchange and correlation they would lie 10.7 eV apart, so screening takes back 7.9 eV. The quasiparticles' weights Z are 0.71 at the top and 0.74 at the bottom.", "Convergence: 32 k-points, with the screening and the empty bands cut off at 100 eV, give an unconverged 2.64 eV between the final edge states. Extrapolating the mesh, from 16 and 32 points, changes that by +0.01 eV. The DFT code's own correction for the incomplete basis, taken from two further runs on that finer mesh, one without it and one with it and with the program's own choice of bands and screening cutoff, changes those states' separation by +0.16 eV. The numerical error is about ±0.25 eV, mostly from the basis. That error's share from the basis isn't measured for this crystal, but is taken as 40% of the correction, and at least 0.25 eV.", "The compact d levels of Cu converge very slowly with the basis in GW, so where they form a band edge, the gap rests on the DFT code's correction for that basis, and may be off by a few tenths of an eV. Spin–orbit coupling narrows r²SCAN's gap by 0.04 eV."], "on_the_method": {"caveats": ["The compact d levels of Cu converge very slowly with the basis in GW, so where they form a band edge, the gap rests on the DFT code's correction for that basis, and may be off by a few tenths of an eV.", "The numerical error is about ±0.25 eV, mostly from the basis. That error's share from the basis isn't measured for this crystal, but is taken as 40% of the correction, and at least 0.25 eV."], "uncertainty_of_the_calculation": {"band gap": "0.25 eV"}}}, "run_times": {"this_calculation": ["G₀W₀@PBE quasiparticle energies with their ground state, 2 runs (8 atoms, 422 bands, 100 eV screening cutoff): 54 s (16 k-points) and 2.7 min (32 k-points) on 4 vCPUs.", "G₀W₀@PBE quasiparticle energies without the basis correction, with their ground state (8 atoms, 32 k-points, 422 bands, 100 eV screening cutoff): 59 s on 4 vCPUs (Intel Xeon).", "G₀W₀@PBE quasiparticle energies with the basis correction, with their ground state (8 atoms, 32 k-points, 277 bands, 101 eV screening cutoff): 48 s on 4 vCPUs (Intel Xeon).", "r²SCAN single point with band energies (8 atoms, 54 k-points, bands at 3 k-points): 5 s on 4 vCPUs (AMD EPYC).", "r²SCAN+SOC single point with band energies (8 atoms, 54 k-points, with a search for the band edges over many further k-points): 15 s on 16 vCPUs (AMD EPYC).", "Together these used 26 vCPU-minutes."]}}